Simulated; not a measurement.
{"formula": "Cs2S2O3·H2O", "space_group": "C2/m", "property": "orbital make-up of the electronic states", "method": {"name": "r²SCAN, with Löwdin's projections of the states", "program": "our DFT code", "known_error": "In our tests on 61 crystals, our DFT code and VASP agreed within 0.05 eV on a centre and 1 point on a share nine times in ten, but another choice of orbitals often changes a share by 10 to 60% of itself, and typically moves a centre by 0.1 eV, or by 0.3 for an early metal's d and 0.7 for a metal's p."}, "notes": ["Our DFT code projects the states on free atoms' orbitals, made orthogonal by Löwdin's method, and our own script averages over energy, so counts and shares are approximate.", "A shell's centre is the mean energy of the middle 80% of its filled states, over all its element's atoms, and its marks are the means around their 10% and 90% points. Its count includes its share of the bonds, so a formally empty shell has one too.", "What a shell has below the lowest energy that is counted, as in the 2s bands of N, O and F, is left out, so its count can be short.", "Energies are from the valence-band top, and states are counted down to −12 eV, or −17 for Cs 5p. A shell may have gaps between its marks, so its centre is a mean and needn't be a level. Weight in a distant band can pull a mark far out, and the centre too.", "The shares of the highest filled and the lowest empty state are means over any states that are degenerate with them. Those within 0.3 eV can differ, since a flatter band nearby can outweigh that state.", "The empty d shell of Cs isn't projected on, so the other atoms' shares take in part of that weight.", "These states are calculated without spin–orbit coupling, which would split Cs 5p.", "The remaining notes are on the crystal's structure and ground state.", "The gap in r²SCAN is typically 20 to 30% too narrow, by our tests."], "caution": "Some of these results are doubtful; see the notes after them.", "values": {"filled_shells": {"Cs 5p": {"electrons_per_atom": 6.0, "centre_eV": -6.88, "lower_mark_eV": -7.4, "upper_mark_eV": -6.0}, "H 1s": {"electrons_per_atom": 0.4, "centre_eV": -7.37, "lower_mark_eV": -8.3, "upper_mark_eV": -3.4}, "S 3p": {"electrons_per_atom": 3.0, "centre_eV": -2.06, "lower_mark_eV": -6.4, "upper_mark_eV": -0.1}, "O 2p": {"electrons_per_atom": 4.9, "centre_eV": -3.5, "lower_mark_eV": -7.4, "upper_mark_eV": -1.1}}, "shares_within_0.3_eV_of_the_valence_band_top_percent": {"S 3p": 76, "O 2p": 20, "H 1s": 1, "the rest": 3}, "shares_within_0.3_eV_of_the_conduction_band_bottom_percent": {"S 3p": 45, "O 2p": 14, "the rest": 41}, "shares_of_the_highest_filled_state_percent": {"S 3p": 79, "O 2p": 19, "the rest": 2}, "shares_of_the_lowest_empty_state_percent": {"S 3p": 37, "O 2p": 11, "the rest": 52}}, "structure": {"cell": {"a": 11.281, "b": 5.82, "c": 11.259, "beta": 95.15}, "sites": [["Cs", "4i", 0.1521, 0, 0.4215], ["Cs", "4i", 0.2289, 0, 0.8509], ["H", "8j", 0.0493, 0.1341, 0.1154], ["S", "4i", 0.4544, 0, 0.1296], ["S", "4i", 0.4665, 0, 0.3119], ["O", "4i", 0.1017, 0, 0.1206], ["O", "4i", 0.4055, 0, 0.6467], ["O", "8j", 0.0926, 0.2906, 0.6488]], "relaxed_in": "r²SCAN", "starting_structure": "a calculated one from the Materials Project"}, "ground_state": {"method": "r²SCAN", "program": "our DFT code", "energy_above_hull_meV_per_atom": 28, "magnetic_order": "none"}, "notes_on_the_results": {"notes": ["The highest energy at which Cs 5p holds most of the states is −6.50 eV, and the next band begins 0.05 eV above that.", "The rest of the states lies in shells that aren't named, such as most elements' outer s, or in no orbital, as between the atoms. At the conduction-band bottom it is so large that the named shells are a poor description. Most metals' empty p shells aren't projected on, so their neighbours' counts and shares take in part of that weight."]}, "run_times": {"this_property": ["Our DFT code, r²SCAN single point with density of states (20 atoms, 75 k-points, 605-point k-mesh for the density of states): 33 s on 16 vCPUs (AMD EPYC)."]}}